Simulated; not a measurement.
{"step": "HI* → H* + I*", "covered_by": "I*, 7 in the cell, or 6.2 a nm²", "face": "Mo(110)", "about": "Part of a network of reactions for the thermal atomic layer deposition of Mo on itself. The slab was cut from the crystal at rev-vdW-DF2's lattice (a = 3.149 Å), and is 6.7 Å thick, with its lowest 50% of atoms held. In rev-vdW-DF2's tests of this slab with Cl, CO and an adatom, a finer k-mesh than the energies' moved an energy of adsorption by up to 0.03 eV (1.5%), a wider cell (where the site was the same) by 0.02 eV (0.8%), and more held layers by 0.02 eV (0.9%), where the percentages are of those energies' mean size. ", "method": "Plane-wave PAW DFT in our DFT code. rev-vdW-DF2 made the structures and vibrations, from starts that learned potentials proposed, and r²SCAN+rVV10, optB88-vdW and RPBE are single points on those structures. optB88-vdW is close kin to rev-vdW-DF2, so their agreement shows little. RPBE has no dispersion, so it binds large fragments too weakly, to the slab and to each other. A star marks what is adsorbed. Energies are electronic, with no zero-point energy unless they say so. PET-MAD ran with D3 dispersion. The slab is Mo64, with its lowest 32 atoms held, in a cell of 1.12 nm² by 22.5 Å, with a dipole correction. Its k-mesh is 2×2 shifted for structures and 3×3 for energies, which are extrapolated from a Gaussian smearing of 0.2 eV. Each energy had a search for lower electronic states. rev-vdW-DF2's also tested for a magnet, and the other methods have spin only where it found one. In a bond or a structure the slab's atoms are marked (s) and the layer's (l), and z is from the slab's highest atom under the layer alone. Atoms count as bonded within 1.22 times the sum of their covalent radii plus 0.1 Å, and hollows of different stacking aren't told apart. Wavenumbers are with the slab held still, so by the reduced mass the stretch of a bond to one of its atoms is too low, by up to about half where that atom is much the lighter. The layer is held still too, so the stretch of a heavy atom's bond to one of its light atoms can be several times too low. The layer's copies are spectators, and whatever the equation names is added to them. Every structure has that same count, which stay whole on the slab but are arranged anew, and its energy is taken against the layer alone, as its own search arranged it, which needn't be the lowest way. What is added can squeeze the spectators into the rest of a small cell, which can cost more than on a wide face at this coverage. Only a metal atom that is added, bare or in a complex, may bond to spectators, and not if one of its ligands is their like. Any other bond to one counts as another species, and so as another step. Whether such a layer would form, or last at a process's temperature, isn't tested here. Each reactant and product is at its lowest found, in a cell of its own with the whole layer.", "the_layer_alone_in_rev-vdW-DF2": {"copies_by_their_bonds": {"I to 3 Mo": 6, "I to 4 Mo": 1}}, "search": "The learned potential PET-MAD began 18 scans and 40 guesses with the bonds half made, tried tops in 112 further arrangements of the spectators, and refined the lowest. A further search put DFT's top on the clean face among the spectators. DFT tried only the lowest few paths, and a lower one may exist. Moves between sites, of the spectators too, are taken to be faster than the step.", "known_errors": ["Against 15 barriers of small molecules on Ru, Rh, Ir and NiAl, derived from measurements (three are those of functionals that match molecular beams, one of them RPBE), the mean absolute error was 0.41 eV (46% of the mean size) in rev-vdW-DF2, 0.50 (55%) in r²SCAN+rVV10, 0.35 (39%) in optB88-vdW and 0.16 (18%) in RPBE. On average rev-vdW-DF2 put the 7 from the gas 0.56 eV (77%) too low, the 5 splittings on the surface 0.29 eV (31%) too low and the 3 recombinations 0.28 eV (22%) too high. In rev-vdW-DF2, 29 differences between them of over 0.2 eV (0.87 on average) were 58% off, and 86% had the right sign. So rev-vdW-DF2 missed our pass mark (0.2 eV and 25%, with differences under 50% off and 85% right in sign). RPBE met it. Trends between faces are barely tested. No measured case had a halogen, a precursor or a large ligand, or was on Mo or a silicide.", "That check is of clean faces. Among spectators only two values were checked, water's binding among O on Ru and CO's barrier to burning among O on Rh (with 0.44 of a layer, against the measured 0.5), and the mean absolute error was 0.18 eV (20% of the mean size) in rev-vdW-DF2, 0.33 (37%) in r²SCAN+rVV10, 0.18 (21%) in optB88-vdW and 0.27 (30%) in RPBE. These are too few for a pass.", "A lower arrangement may exist. A fragment that is no step's reactant has seldom had such a start.", "Of 161 random states and tops on covered faces, a search twice as long from another seed found one lower by over 0.1 eV for 29 (18%), by 1.12 eV at most, and only a higher one for 25. It found one for 1 of the 2 that had none.", "In 14 random cases with no spin in the narrower cells, VASP's r²SCAN+rVV10 gave the saddles' heights over their two ends within 0.008 eV of this program's on average (1.0% of their mean size), and 0.04 eV at worst."], "outcome": "The top is a saddle that was converged on DFT's forces, with a negative curvature along its mode. DFT relaxations from its two sides gave the structures before and after it. Those could stop at 0.05 eV/Å, so either may be a shelf and no true minimum.", "top_above_the_reactants_eV": {"covered": {"rev-vdW-DF2": 0.12, "r²SCAN+rVV10": 0.13, "optB88-vdW": 0.11, "RPBE": 0.13, "range": "0.02 eV, 16% of their mean size (0.02 eV without RPBE)"}, "clean": {"rev-vdW-DF2": 0.02, "r²SCAN+rVV10": 0.01, "optB88-vdW": 0.03, "RPBE": 0.04}}, "top_above_the_free_molecule_eV": {"covered": {"rev-vdW-DF2": -0.2, "r²SCAN+rVV10": -0.19, "optB88-vdW": -0.17, "RPBE": 0.76, "range": "0.96 eV, 291% of their mean size (0.03 eV without RPBE)", "signs": "differ, but only by RPBE's"}, "clean": {"rev-vdW-DF2": -0.89, "r²SCAN+rVV10": -0.99, "optB88-vdW": -0.86, "RPBE": -0.27}}, "top_above_the_products_eV": {"covered": {"rev-vdW-DF2": 2.24, "r²SCAN+rVV10": 2.46, "optB88-vdW": 2.22, "RPBE": 2.16, "range": "0.30 eV, 13% of their mean size (0.24 eV without RPBE)"}, "clean": {"rev-vdW-DF2": 2.46, "r²SCAN+rVV10": 2.68, "optB88-vdW": 2.46, "RPBE": 2.41}}, "reaction_energy_eV": {"covered": {"rev-vdW-DF2": -2.12, "r²SCAN+rVV10": -2.33, "optB88-vdW": -2.11, "RPBE": -2.04, "range": "0.29 eV, 13% of their mean size (0.22 eV without RPBE)", "signs": "agree"}, "clean": {"rev-vdW-DF2": -2.44, "r²SCAN+rVV10": -2.66, "optB88-vdW": -2.44, "RPBE": -2.37}}, "rise_of_the_top_from_the_clean_face_eV": {"rev-vdW-DF2": 0.7, "r²SCAN+rVV10": 0.8, "optB88-vdW": 0.69, "RPBE": 1.03, "range": "0.34 eV, 42% of their mean size (0.11 eV without RPBE)", "signs": "agree"}, "rates": {"about": "By transition-state theory, at kT/h over the highest in free energy of the top and the two sides, with no tunnelling, diffusion or count of equivalent paths. Where two fragments meet, a constant is per site, and is to be multiplied by both coverages. The adsorbate's atoms vibrate harmonically on a rigid slab, with imaginary modes and those under 50 cm⁻¹ raised to that, which understates the entropy of what is loosely bound. They leave out the layer's own vibrations and the entropy of its arrangements.", "°C": [200, 300, 400], "forward": {"rev-vdW-DF2_zero_point_change_to_the_top_eV": -0.05, "rev-vdW-DF2_prefactor_over_the_top_at_300_°C_per_s": "1.2e+13", "log10_rate_constant_per_s": {"rev-vdW-DF2": [12.3, 12.5, 12.6], "r²SCAN+rVV10": [12.1, 12.3, 12.5], "optB88-vdW": [12.3, 12.5, 12.6], "RPBE": [12.2, 12.4, 12.5], "range": [0.2, 0.2, 0.1], "range_without_RPBE": [0.2, 0.2, 0.1]}}, "backward": {"rev-vdW-DF2_zero_point_change_to_the_top_eV": -0.11, "rev-vdW-DF2_prefactor_over_the_top_at_300_°C_per_s": "4.1e+13", "log10_rate_constant_per_s": {"rev-vdW-DF2": [-9.2, -5.1, -2.3], "r²SCAN+rVV10": [-11.5, -7.1, -3.9], "optB88-vdW": [-9.0, -5.0, -2.1], "RPBE": [-8.4, -4.5, -1.7], "range": [3.1, 2.6, 2.2], "range_without_RPBE": [2.5, 2.1, 1.8]}}, "from_the_gas": {"about": "Of an ideal gas that is trapped at every collision, and then either leaves or takes this step, on 15 sites a nm². It assumes a free way to where the path begins, which may be a ready hole in the layer, so the real chance may be orders of magnitude lower.", "collisions_per_site_and_s_at_10_Pa": [7100.0, 6500.0, 6000.0], "log10_chance_per_collision_if_the_way_in_is_free": {"rev-vdW-DF2": [-0.3, -0.4, -0.5], "r²SCAN+rVV10": [-0.3, -0.5, -0.6], "optB88-vdW": [-0.4, -0.6, -0.7], "RPBE": [-10.1, -8.6, -7.5], "range": [9.8, 8.2, 7.0], "range_without_RPBE": [0.1, 0.2, 0.2]}}}, "in_rev-vdW-DF2": {"apart": {"HI*": "I to 3 Mo", "H*": "H to 3 Mo", "I*": "I to 3 Mo"}, "along_the_path": {"before": {"eV_against_the_top_on_the_structures_mesh": -0.05, "parting_I1–H2_Å": 1.68, "bonded": "I to 1 Mo"}, "top": {"eV_against_the_top_on_the_structures_mesh": 0.0, "parting_I1–H2_Å": 1.79, "bonded": "I to 2 Mo"}, "after": {"eV_against_the_top_on_the_structures_mesh": -1.89, "parting_I1–H2_Å": 2.63, "bonded": "I to 3 Mo; H to 3 Mo"}}, "at_the_top": {"bonds_to_the_slab_Å": {"I1–Mo(s)": [2.85, 3.31]}, "own_bonds_Å": {"I1–H2": 1.79}, "bader_charge_e": -0.12, "bader_charges_e": {"I1": -0.08, "H2": -0.04}, "work_function_eV": {"the_layer_alone": 4.12, "with_it": 4.0}, "wavenumbers_cm-1": "368i 51 72 84 310 1095", "to_the_nearest_spectators_Å": ["H2–I(l) 2.32", "I1–I(l) 3.66", "I1–I(l) 3.84"], "structure_Å": "I1 0.00 0.00 2.56; H2 1.70 0.38 2.18; Mo(s) 0.31 -2.00 -0.07; Mo(s) -0.59 0.58 -0.17; I(l) 3.85 1.26 2.25; I(l) -3.40 -1.32 2.26; I(l) 0.26 -3.81 2.23"}}, "notes": ["On the clean face, the saddle's mode hardly changes the reacting I–H distance, so it's mainly another motion, such as a turn, a slide or an approach to the slab.", "In RPBE the reactant lies above the free molecule at this structure, so barriers and rates from that state mean little there."], "doubts": ["The barrier to getting through the layer from the gas has no estimate here, and may be what limits this step.", "Some of these results are doubtful; see the notes after them."], "notes_on_the_results": {"doubts": ["In rev-vdW-DF2 1 of 5 starts of HI* on the clean face didn't stay as they were. The lowest of those became H* + I*, 2.49 eV below the given state, which may be short-lived."]}, "run_times": ["a search for a fragment's layers with the learned potential PET-MAD (74 atoms): 528 s on 16 vCPUs (AMD EPYC).", "anneals by molecular dynamics, and relaxations with a learned potential, and not DFT (71 atoms): 73 s on one shared H100.", "relaxations with a learned potential, and not DFT (71 atoms): 1 s on one shared H100.", "rev-vdW-DF2 relaxation of a slab in our DFT code, 5 runs (71 atoms): 49 to 97 s each on 16 vCPUs (AMD EPYC).", "rev-vdW-DF2 single point on a slab in our DFT code, with a search for lower electronic states, 3 runs (71 to 73 atoms): 50 to 546 s each on 16 vCPUs (AMD EPYC, Intel Xeon).", "a search for a fragment's poses with the learned potential PET-MAD (66 atoms): 102 s on 16 vCPUs (AMD EPYC).", "a search for a step's saddles with the learned potential PET-MAD, 3 runs (66 to 73 atoms): 617 to 1,455 s each on 16 vCPUs (AMD EPYC, Intel Xeon).", "a search for a fragment's poses among spectators with the learned potential PET-MAD (73 atoms): 177 s on 16 vCPUs (AMD EPYC).", "rev-vdW-DF2 search for a saddle and its ends in our DFT code, with the learned potential PET-MAD choosing the steps, 2 runs (73 atoms): 417 to 1,987 s each on 16 vCPUs (AMD EPYC, Intel Xeon).", "r²SCAN+rVV10 single point on a slab in our DFT code, with a search for lower electronic states, 2 runs (71 to 73 atoms): 153 to 209 s each on 16 vCPUs (AMD EPYC, Intel Xeon).", "optB88-vdW single point on a slab in our DFT code, with a search for lower electronic states, 2 runs (71 to 73 atoms): 46 to 189 s each on 16 vCPUs (AMD EPYC, Intel Xeon).", "RPBE single point on a slab in our DFT code, with a search for lower electronic states, 2 runs (71 to 73 atoms): 42 to 48 s each on 16 vCPUs (AMD EPYC).", "rev-vdW-DF2 force constants of an adsorbate by finite differences in our DFT code (73 atoms): 193 s on 16 vCPUs (AMD EPYC)."]}